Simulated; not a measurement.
{"formula": "CsNa3Hg4F12", "space_group": "Im-3", "property": "Bader charges", "method": {"name": "r²SCAN, with Bader's analysis of the density", "program": "our DFT code", "known_error": "In our tests on over 100 crystals, our DFT code's and VASP's mean charges of an element differed by 0.01 e in the median, and by about 0.3 e at most, in perchlorates, where our DFT code's match a calculation with all the electrons."}, "notes": ["A Bader charge is not an oxidation state: in a salt it's usually smaller, and in an alloy it also counts how the atoms share the space.", "Our own script averages the atoms' charges, and gives any maximum of the density on a bond between two like atoms of a non-metal or metalloid to those atoms.", "The values leave out spin–orbit coupling.", "The remaining notes are on the crystal's structure and ground state.", "The gap of a halide in r²SCAN is typically 25 to 35% too narrow, by our tests.", "With spin–orbit coupling a gap in r²SCAN is usually too narrow, so it needn't be nearer the real one than the gap without."], "structure": {"cell": {"a": 8.639}, "sites": [["Cs", "2a", 0, 0, 0], ["Na", "6b", 0, 0.5, 0.5], ["Hg", "8c", 0.25, 0.25, 0.25], ["F", "24g", 0, 0.1829, 0.314]], "relaxed_in": "r²SCAN", "starting_structure": "a calculated one from the Alexandria database"}, "values": {"mean_charges_e": {"Cs": 0.92, "Na": 0.91, "Hg": 1.32, "F": -0.74}, "mean_basin_volumes_Å3": {"Cs": 29.9, "Na": 9.4, "Hg": 18.2, "F": 16.0}}, "ground_state": {"method": "r²SCAN", "program": "our DFT code", "energy_above_hull_meV_per_atom": 38, "magnetic_order": "none"}, "run_times": {"this_property": ["Our DFT code, r²SCAN single point with Bader charges (20 atoms, 5×5×5 k-mesh): 20 s on 4 vCPUs (Intel Xeon)."]}}